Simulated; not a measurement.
{"formula": "SrIrZnSn2", "space_group": "P4/nmm", "property": "optical response and colour of a metal", "method": {"name": "r²SCAN", "program": "dft", "known_error": "In our tests on 21 metals, its reflectance near 633 nm missed the measured one by 4 percentage points in the median, but by 19 to 28 in copper, TiN and AuAl₂, and in an earlier test by 38 in VN."}, "notes": ["The spectrum is that of independent particles, without local fields or spin–orbit coupling. The free electrons' damping isn't calculated, but taken as 0.1 eV. The transitions between bands are smeared by 0.1 eV, and their lifetimes, which would smooth peaks and dips, are left out.", "A reflectance is a flat surface's at normal incidence, and the colour is that of its mirror reflection in daylight. They and ε are means over polarisations. The film is free-standing and has that mean ε, and the sunlight is AM1.5G. The sphere is far smaller than the wavelength, and a value for a range is a mean over photon energy.", "The lowest plasmon is taken as the first energy at which ε₁ rises through zero with an ε₂ under 2, or under 5 if that zero is sharp. The strongest peak of energy loss can lie far higher. Over 8 eV ε₁ often grazes zero, so the plasmon can be many eV wide, and another zero could have counted. Its energy hasn't been tested against measurement."], "structure": {"origin_choice": 2, "cell": {"a": 4.596, "c": 11.061}, "sites": [["Sr", "2c", 0.25, 0.25, 0.2524], ["Ir", "2c", 0.25, 0.25, 0.6219], ["Zn", "2a", 0.75, 0.25, 0], ["Sn", "2b", 0.75, 0.25, 0.5], ["Sn", "2c", 0.25, 0.25, 0.8579]], "relaxed_in": "r²SCAN", "starting_structure": "a calculated one from the Open Quantum Materials Database"}, "values": {"unscreened_plasma_energy_of_free_electrons_eV": 4.69, "least_unscreened_plasma_energy_over_polarisations_eV": 3.93, "polarisation_of_plasmon_and_onset": "across c", "lowest_plasmon_eV": 12.46, "interband_onset_eV": null, "reflectance_percent": {"450 nm": 47, "550 nm": 58, "633 nm": 58, "650 nm": 56}, "permittivity_at_633_nm": {"ε1": 0.19, "ε2": 21}, "interband_ε2": {"0.5 eV": 54, "0.75 eV": 29, "1 eV": 24, "1.25 eV": 20, "1.5 eV": 16, "2 eV": 21, "3 eV": 11, "5 eV": 6.1}, "colour_CIELAB": {"L*": 80, "a*": 0, "b*": 10, "C*": 10}, "sunlight_absorbed_by_an_opaque_piece_percent": 41, "daylight_through_a_10_nm_film_percent": 27, "width_of_hyperbolic_range_eV": 0.0, "absorption_of_a_small_sphere_in_water_um2_per_um3": {"400 to 700 nm": 20, "700 to 1350 nm": 7.1}, "mean_interband_ε2_from_800_to_2500_nm": 26}, "ground_state": {"method": "r²SCAN", "program": "dft", "energy_above_hull_meV_per_atom": 33, "magnetic_order": "none"}, "notes_on_the_results": {"notes": ["The free electrons' plasma energy is 4.69 eV (5.0 across c and 3.9 along c). The plasmon is given for light polarised across c, where the crystal conducts best. That polarisation's ε₁ first rises through zero at 1.37 eV, but with an ε₂ of 13 that is too damped to count as a plasmon. The lowest zero that is sharp, or has little loss, is the plasmon at 12.46 eV.", "For light polarised across c, the ε₂ of the transitions between bands is already over 1 at 0.3 eV, the lowest energy that is looked at, so no onset is given. A clear window, in which it stays under 1 just above the plasmon, is looked for only where the plasmon lies under 5 eV.", "At 633 nm, by axis, ε is 6.0 + 24i across c and −11 + 14i along c. Depending on the polarisation, it reflects 53% across c and 68% along c, a contrast of 15 points.", "The absorption of a small sphere of it in water has no strong, clear peak between 0.5 and 5 eV, but rises to 77 μm² per μm³ by 5 eV. The sphere's plasmon needs ε₁ near −3.5 and a small ε₂.", "From 1.38 eV to 2.05 eV, ε₁ is negative for one polarisation and positive for another, and that is the widest of several such stretches. But to count as hyperbolic it has to be larger in size than ε₂ in both, and no such range is 0.05 eV wide. Within that stretch it comes nearest at 1.84 eV, where ε is 6.8 + 18i across c and −12 + 18i along c."]}, "run_times": {"this_property": ["r²SCAN single point with independent-particle optics (10 atoms, 256 k-points, 128-point k-mesh for the optics, 156 bands, k·p interpolation between the k-points): 2.0 min on 4 vCPUs (AMD EPYC)."]}}